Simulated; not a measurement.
{"formula": "Tl4PbPu3O12", "space_group": "Im-3m", "property": "refractive index and optical absorption", "method": {"name": "r²SCAN by independent particles, moved to HSE06's gap, without excitons, local fields, phonons or spin–orbit coupling", "program": "dft", "known_error": "In our test on PbTe, whose gap spin–orbit coupling nearly closes, this method falsely made it a solar cell of 28% efficiency."}, "notes": ["Spin–orbit coupling, which is left out, splits a partly filled f shell, and may change the gap and this spectrum markedly.", "The onsets share the error of HSE06's gap. We have no test on such magnets, and in our tests on four magnetic dioxides of actinides HSE06 missed the measured gap by 0.3 eV on average.", "Coordinates of k are in the reciprocal axes of the conventional cell.", "The remaining notes are on the crystal's structure and ground state.", "A partly filled 5f shell has several states in r²SCAN, and a calculation can end in one that is up to 0.1 eV per atom above the lowest, with another gap and another ranking of the magnetic orders.", "r²SCAN puts the filled 5f levels of plutonium too high and the empty ones too low, so the real gap may be much wider than r²SCAN's, as it was by 1.5 to 2 eV in our tests of three dioxides.", "The ground state's two gaps alone don't show whether spin–orbit coupling has inverted the bands.", "With spin–orbit coupling a gap in r²SCAN is usually too narrow, unless the bands are inverted, so it needn't be nearer the real one than the gap without.", "r²SCAN can choose the wrong magnetic order, or give one to a crystal that really has none."], "caution": "Some of these results are doubtful; see the notes after them.", "values": {"refractive_index_at_long_wavelengths": 2.56, "electronic_permittivity": 6.53, "refractive_index_at_589_nm": 3.17, "abbe_number": null, "onset_of_direct_absorption_at_1_per_μm_eV": 2.19, "onset_above_band_gap_eV": 0.16, "onset_of_direct_absorption_at_10_per_μm_eV": 2.22, "direct_absorption_at_589_nm_per_μm": 0, "efficiency_of_an_ideal_solar_cell_0.5_μm_thick_by_direct_absorption_percent": 17.0}, "structure": {"cell": {"a": 8.699}, "sites": [["Tl", "8c", 0.25, 0.25, 0.25], ["Pb", "2a", 0, 0, 0], ["Pu", "6b", 0, 0.5, 0.5], ["O", "12d", 0.25, 0, 0.5], ["O", "12e", 0.2822, 0, 0]], "relaxed_in": "r²SCAN", "starting_structure": "a calculated one from the Alexandria database"}, "ground_state": {"method": "r²SCAN", "program": "dft", "energy_above_hull_meV_per_atom": 92, "magnetic_order": "ferromagnetic"}, "notes_on_the_results": {"notes": ["Spin–orbit coupling takes much of r²SCAN's gap, so this spectrum, which lacks it, may be far from the real one.", "Every transition is moved up by 1.62 eV, which makes the least direct gap 2.19 eV, as in HSE06. The band gap in HSE06 is 2.02 eV, and without phonons nothing is absorbed between the two. The calculated cell is nearly 4 copies of a smaller one, whose bands it folds together, so the least direct gap here may be an indirect gap of that smaller cell.", "The transition across r²SCAN's least direct gap, at a point near k = (0.51, 0.49, 0.25) in this cell's folded zone, is weak: its Kane energy 2|p|²/m is 0.07 eV, as a mean over polarisations. The first transition at that point whose mean Kane energy is 1 eV or more lies 2.98 eV higher. But absorption is strong just above that gap, so the transition across the least direct gap doesn't describe the edge.", "Up to 9 eV, the mean ε₂, smoothed by 0.1 eV, has 6 peaks, of which the lowest in energy and the most prominent are 6.1 at 2.4 eV, 7.3 at 5.5 eV, 7.5 at 6.2 eV and 7.8 at 8.4 eV.", "The index doesn't rise from 656 nm to 486, where it is 2.88 and 2.50, so it has no Abbe number.", "Sunlight (AM1.5G) offers 14.0 mA/cm² above the band gap of 2.02 eV, of which a film 500 nm thick on a mirror, with no reflection at its front, absorbs 10.7 by direct transitions. With only the radiative loss of a perfect absorber with that gap, a film's efficiency would be 17.0%. That is as uncertain as the absorption near the edge.", "The shift exceeds the gap that it corrects, so the strength of the absorption near the edge is uncertain. Where that absorption is strong, the index is uncertain too, even at long wavelengths. In a magnet one shift for all transitions is crude, and those within an ion's own shell, which colour many such crystals, are missing. With Tl, Pb and Pu, spin–orbit coupling could lower the edge by anything from almost nothing to about 1.2 eV, and no value from this spectrum is corrected for that. If p, d or f levels of Tl, Pb and Pu form a band edge, spin–orbit coupling mixes them, which can brighten a weak or forbidden transition, though not one that parity forbids. r²SCAN misplaces the f levels of Pu, so the transitions from or to them are unreliable.", "The remaining notes are on the crystal's structure and ground state.", "The ground state's moments on plutonium are the spins alone, without the orbital moments that spin–orbit coupling brings. The real moments on plutonium, and their order, may be quite different, or they may vanish."]}, "run_times": {"this_property": ["HSE06 single point with band energies, 2 runs (20 atoms, 3×3×3 k-mesh, bands at 5 k-points, spin-polarised): 2.9 to 3.4 min each on 16 vCPUs (Intel Xeon).", "PBEsol+U single point, 2 runs (20 atoms, 2×2×2 k-mesh, spin-polarised): 18 to 20 s each on 4 vCPUs (Intel Xeon).", "PBEsol+U search for the lowest filling of the orbitals (20 atoms, 2×2×2 k-mesh, spin-polarised, light settings): 5.5 min on 4 vCPUs (Intel Xeon).", "r²SCAN single point with independent-particle optics, 2 runs (20 atoms, 256 k-points, spin-polarised): 49 s (1 k-point for the optics, 63 empty bands) and 8.0 min (103 empty bands, k·p interpolation between the k-points) on 16 vCPUs (Intel Xeon).", "Together these used 4.4 vCPU-hours."]}}